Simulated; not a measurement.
{"formula": "BaSe2", "space_group": "Cm", "property": "effective masses", "method": {"name": "r²SCAN+rVV10 without spin–orbit coupling or phonons, as the bare bands' conductivity masses, averaged over each edge's carriers at 300 K", "program": "The DFT code and BoltzTraP2 26.3.1", "known_error": "In our tests against HSE06 with spin–orbit coupling, r²SCAN's mean masses were 8% off for the electrons of 12 semiconductors and 13% off for the holes of nine, which were mostly too light."}, "notes": ["A carrier's mass is the harmonic mean over directions.", "The distance to the next band is the least at one k-point, among the states within 0.1 eV of the edge.", "Coordinates of k are in the reciprocal axes of the conventional cell.", "The remaining notes are on the crystal's structure and ground state.", "The gap in r²SCAN+rVV10 is typically 20 to 30% too narrow, by our tests."], "structure": {"cell": {"a": 10.254, "b": 4.989, "c": 8.947, "beta": 110.71}, "sites": [["Ba", "2a", 0, 0, 0], ["Ba", "2a", 0.3301, 0, 0.4457], ["Se", "2a", -0.0054, 0, 0.3878], ["Se", "2a", 0.3116, 0, 0.7959], ["Se", "2a", 0.5499, 0, 0.805], ["Se", "2a", 0.7694, 0, 0.1655]], "relaxed_in": "r²SCAN+rVV10", "starting_structure": "a calculated one from the Alexandria database"}, "values": {"electron_mass_mₑ": 0.55, "electron_masses_by_direction_mₑ": {"at 3° from [101]": 0.26, "along b": 1.1, "at 5° from [10−1]": 1.3}, "electron_density_of_states_mass_mₑ": 0.65, "effective_density_of_conduction_states_at_300_K_per_cm3": 1.3e+19, "conduction_bottom_at": "zone-boundary point k = (1, 0, 0)", "distance_to_the_next_conduction_band_eV": 0.51, "hole_mass_mₑ": 1.2, "hole_masses_by_direction_mₑ": {"along b": 0.78, "along a": 0.88, "normal to the ab plane": 26}, "hole_density_of_states_mass_mₑ": 1.8, "effective_density_of_valence_states_at_300_K_per_cm3": 6.3e+19, "valence_top_at": "zone-boundary point k = (1, 0, −0.5)", "distance_to_the_next_valence_band_eV": 0.21}, "ground_state": {"method": "r²SCAN+rVV10", "program": "dft", "energy_above_hull_meV_per_atom": 145, "magnetic_order": "none"}, "notes_on_the_results": {"notes": ["The remaining notes are on the crystal's structure and ground state.", "Another structure of this formula, a measured one (COD 7221479) in space group C2/c, lies 135 meV per atom below the crystal."]}, "run_times": {"this_property": ["r²SCAN+rVV10 single point with band energies, 2 runs (6 atoms, 64 k-points): 4 s (bands at 5 k-points) and 10 s (bands at 69 k-points) on 4 vCPUs (AMD EPYC).", "r²SCAN+rVV10 single point with band energies, 4 runs (6 atoms, 64 k-points): from 11 s (bands at 259 k-points) to 46 s (bands at 320 k-points) on 16 vCPUs (Intel Xeon), summing to 97 s.", "BoltzTraP2, band interpolation and Boltzmann transport (6 atoms, 3 bands, 584 irreducible k-points): 39 s on 4 vCPUs (AMD EPYC).", "Together these used 29 vCPU-minutes."]}}